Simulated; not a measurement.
{"formula": "BaSr3F8", "space_group": "Pm-3m", "property": "point defect", "of": {"defect": "interstitial H"}, "method": {"name": "DD-RSH-CAM supercell at one k-point, with the atoms held where r²SCAN left them after a search in PBEsol, and corrected for its size", "program": "VASP 6.6.1, with our DFT code for the band gap and the permittivities, and pydefect 0.10.1 for the correction", "known_error": "Hydrogen's levels were 0.13 eV from measured ones on average in eight semiconductors, though in wide gaps it came out deep where a shallow state is also seen."}, "notes": ["Charges from +1 to −1 were calculated, in a supercell of 48 atoms whose images lie 10.2 Å apart. There, at one mean-value k-point, away from Γ, VASP relaxed ten defect structures with PBEsol, and then, with r²SCAN, the best at each charge that the defect held. A relaxation stops, often at its first step in the second functional, once it is predicted to gain under 4 meV more in the first or 8 meV in the second, and that gain is counted. One that runs out of steps may have up to 50 meV left. The size correction (after Kumagai and Oba) uses a static permittivity of 7.0.", "Only its likeliest places were calculated, so a lower one may have been missed. Only the nearest neighbours are listed, so longer bonds may be left out.", "In our tests on seven alkali halides, DD-RSH-CAM's gap was within 0.45 eV of the measured one in five, and 0.8 and 1.3 eV too wide in the two fluorides. So this gap may be too wide, and levels may lie nearer one edge or both than is given.", "The remaining notes are on the crystal's structure and ground state.", "The gap of a halide in r²SCAN is typically 25 to 35% too narrow, by our tests."], "caution": "Some of these results are doubtful; see the notes after them.", "structure": {"cell": {"a": 5.894}, "sites": [["Ba", "1a", 0, 0, 0], ["Sr", "3c", 0, 0.5, 0.5], ["F", "8g", 0.2574, 0.2574, 0.2574]], "relaxed_in": "r²SCAN", "starting_structure": "a calculated one from the Alexandria database"}, "values": {"host_band_gap_eV": 12.48, "stable_charges": [1, -1], "transition_levels": [{"charges": "+1/-1", "above_valence_band_eV": 8.43, "below_conduction_band_eV": 4.05}]}, "ground_state": {"method": "r²SCAN", "program": "our DFT code", "energy_above_hull_meV_per_atom": 14, "magnetic_order": "none"}, "notes_on_the_results": {"notes": ["VASP then ran DD-RSH-CAM on three of the defect's structures and on the perfect cell, with the atoms held. Those are the states that were stable in r²SCAN or might become so, and the hybrid hasn't tested any other charge. The valence-band top is the perfect cell's highest level, moved by r²SCAN's step from its k-point to the true top, and the gap of 12.5 eV is DD-RSH-CAM's by our DFT code. DD-RSH-CAM's share of exact exchange falls from 100% at short range to 46% at long range, which is the inverse of the crystal's electronic permittivity, and is half way between at 0.3 Å.", "As the Fermi level rises through the gap, the defect's charge goes from +1 to −1. (+1/−1) lies 8.43 eV above the valence-band top and 4.05 eV below the conduction-band bottom. It takes more than one electron at once (negative U), and there the charge 0 lies 0.61 eV higher.", "Counting from the valence-band top, the study from r²SCAN's energies, in HSE06's gap of 8.6 eV, has (+1/−1) at 5.46 eV. That puts (+1/−1) 3.16 eV below HSE06's conduction-band bottom.", "At a charge of +1, it has 2 F at 1.13 Å. At a charge of −1, it has 8 F at 2.71 Å, 4 Sr at 2.82 Å and 2 Ba at 2.83 Å.", "At a charge of +1, DD-RSH-CAM leaves a force of 0.9 eV/Å, net of any in the perfect cell, on an atom, so that state might gain up to some tenths of an eV by relaxing."]}, "run_times": {"this_property": ["Our DFT code, r²SCAN DFPT permittivity and Born charges with their ground state (12 atoms, 54 k-points, further k-points of its own for the field's response): 18 s on 4 vCPUs (AMD EPYC).", "Our DFT code, RPA@r²SCAN dielectric matrix at one q-point with its ground state (12 atoms, 4 k-points, 854 empty bands, 150 eV screening cutoff): 18 s on 16 vCPUs (Intel Xeon).", "Our DFT code, DD-RSH-CAM single point (12 atoms, 32 k-points): 20 s on 16 vCPUs (Intel Xeon).", "Our DFT code, r²SCAN single point (12 atoms, 54 k-points): 6 s on 4 vCPUs (AMD EPYC).", "Our DFT code, HSE06 single point (12 atoms, 32 k-points): 12 s on 16 vCPUs (AMD EPYC).", "Our DFT code, r²SCAN single point with band energies (12 atoms, 5×5×5 k-mesh, bands at 4 k-points): 7 s on 4 vCPUs (AMD EPYC).", "Our DFT code, r²SCAN DFPT Γ-point phonons, permittivity and Born charges with their ground state (12 atoms, 54 k-points, further k-points of its own for the field's response): 15 s on 16 vCPUs (AMD EPYC).", "pydefect, finite-size charge corrections, 12 runs: 2 to 3 s each on 4 vCPUs (AMD EPYC), summing to 31 s.", "Its runs, timed or not, include those on the perfect crystal, and the semilocal search for the defect's structures."]}}